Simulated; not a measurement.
{"formula": "In3GaO6", "space_group": "Cmc2_1", "property": "effective masses", "method": {"name": "r²SCAN without spin–orbit coupling or phonons, as the bare bands' conductivity masses, averaged over each edge's carriers at 300 K", "program": "The DFT code and BoltzTraP2 26.3.1"}, "notes": ["A carrier's mass is the harmonic mean over directions.", "The distance to the next band is the least at one k-point, among the states within 0.1 eV of the edge.", "The remaining notes are on the crystal's structure and ground state.", "The gap of an oxide of Zn, Cd, In or tetravalent Sn in r²SCAN is often half the real one."], "caution": "Some of these results are doubtful; see the notes after them.", "structure": {"cell": {"a": 8.538, "b": 10.866, "c": 5.226}, "sites": [["In", "4a", 0, 0.1008, 0], ["In", "8b", 0.1937, 0.3929, 0.0565], ["Ga", "4a", 0, 0.3061, 0.5945], ["O", "4a", 0, 0.2938, 0.2469], ["O", "4a", 0, 0.4512, 0.7831], ["O", "8b", 0.1588, 0.2278, 0.7785], ["O", "8b", 0.1634, 0.0256, 0.2713]], "relaxed_in": "r²SCAN", "starting_structure": "a calculated one from the Alexandria database"}, "values": {"electron_mass_mₑ": 0.2, "electron_masses_by_direction_mₑ": {"along c": 0.2, "along a": 0.2, "along b": 0.21}, "electron_density_of_states_mass_mₑ": 0.2, "effective_density_of_conduction_states_at_300_K_per_cm3": 2.2e+18, "conduction_bottom_at": "Γ", "distance_to_the_next_conduction_band_eV": 3.9, "hole_mass_mₑ": 2.2, "hole_masses_by_direction_mₑ": {"along c": 0.8, "along b": 18, "along a": 27}, "hole_density_of_states_mass_mₑ": 4.5, "effective_density_of_valence_states_at_300_K_per_cm3": 2.4e+20, "valence_top_at": "Γ", "distance_to_the_next_valence_band_eV": 0.18}, "ground_state": {"method": "r²SCAN", "program": "dft", "energy_above_hull_meV_per_atom": 83, "magnetic_order": "none"}, "notes_on_the_results": {"notes": ["The gap of these bands, 1.31 eV, is well under HSE06's with spin–orbit coupling, 2.25, so a light band's mass is probably too light.", "The remaining notes are on the crystal's structure and ground state.", "Another structure of this formula, one from Alexandria in space group R-3, lies 64 meV per atom below the crystal."], "on_the_method": {"known_error": "These bands' gap is far from HSE06's, which our tests don't cover, and a light band's mass can then be off by a factor of two or more."}}, "run_times": {"this_property": ["r²SCAN single point with band energies, 6 runs (20 atoms, 48 k-points): from 10 s (bands at 45 k-points) to 34 s (bands at 320 k-points) on 16 vCPUs (AMD EPYC), summing to 2.1 min.", "BoltzTraP2, band interpolation and Boltzmann transport (20 atoms, 5 bands, 513 irreducible k-points): 14 s on 4 vCPUs (Intel Xeon).", "Together these used 35 vCPU-minutes."]}}